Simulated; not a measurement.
{"formula": "Y3.75Sc1.25Ge3", "space_group": "P6_3/mcm", "property": "random alloy", "of": {"alloy": "(Y1-xScx)5Ge3", "x": 0.25}, "method": {"name": "r²SCAN on a special quasirandom cell of 64 atoms, at 0 K and without the entropy of mixing", "program": "The DFT code, and icet 4.0 for the arrangement", "known_error": "We have no test on such alloys, and in our tests on eight alloys of two metals, the mixing energy missed the measured or fitted one by 17 meV per atom on average, and by 48 in Cu–Au."}, "notes": ["Neither end member was found to have moments, and the cell was calculated without spin.", "Sc is spread evenly over 2 kinds of site, though real atoms may prefer one.", "The formation energy is relative to hcp Y (ferromagnetic in r²SCAN, unlike the real metal; the moments lower that metal by about 40 meV per Y atom), hcp Sc (ferromagnetic in r²SCAN, unlike the real metal; the moments lower that metal by about 40 meV per Sc atom) and diamond Ge."], "values": {"mixing_energy_meV_per_atom": 24.9, "interaction_parameter_eV_per_shared_site": 0.213, "formation_energy_eV_per_atom": -0.9, "density_g_per_cm3": 5.26, "volume_Å3_per_atom": 23.95, "volume_above_vegards_law_percent": 0.5}, "structure": {"cell": {"a": 8.364, "c": 6.325}, "sites": [[{"Y": 0.75, "Sc": 0.25}, "4d", "1/3", "2/3", 0], [{"Y": 0.75, "Sc": 0.25}, "6g", 0.2427, 0, 0.25], ["Ge", "6g", 0.6069, 0, 0.25]], "relaxed_in": "r²SCAN", "starting_structure": "one between the relaxed Y5Ge3 and Sc5Ge3, both begun in the structure of Y5Ge3, which is a calculated one from the Materials Project"}, "ground_state": {"method": "r²SCAN", "program": "dft", "energy_above_hull_meV_per_atom": 25}, "notes_on_the_results": {"notes": ["The mixing energy takes the end members on the cell's own k-points, and would be 24.9 meV per atom with them on their usual meshes. In our tests on small cells of metals, the k-points left errors of up to 4 meV per atom in the mixing energy.", "The structure is the supercell's average, in Y5Ge3's symmetry, and the atoms lie up to 0.15 Å from its sites. A learned potential took the relaxation's first steps, and DFT finished it."]}, "run_times": {"this_property": ["r²SCAN single point, 11 runs: from 9 s (16 atoms, 150 k-points, light settings) to 6.8 min (32 atoms, 75 k-points, spin-polarised, light settings) on 4 vCPUs, summing to 13 min.", "r²SCAN relaxation (16 atoms, 150 k-points, 4 steps): 14 s on 4 vCPUs (AMD EPYC 9R45).", "r²SCAN single point with band energies (16 atoms, 150 k-points, bands at 68 k-points): 26 s on 4 vCPUs (Intel Xeon 6975P-C).", "The learned potential PET-MAD, first guess at the structure, which DFT may not use (16 atoms): 12 s on 4 vCPUs (AMD EPYC).", "r²SCAN single point, 9 runs (16 atoms): from 18 s (150 k-points, light settings) to 1.9 min (288 k-points) on 4 vCPUs (AMD EPYC), summing to 8.0 min.", "r²SCAN single point, 7 runs: from 10 s (16 atoms, 441 k-points) to 3.7 min (64 atoms, 72 k-points) on 16 vCPUs (AMD EPYC), summing to 6.3 min.", "r²SCAN relaxation, 2 runs: 10 s (16 atoms, 175 k-points, 5 steps) and 3.4 min (64 atoms, 36 k-points, 4 steps) on 16 vCPUs (AMD EPYC).", "r²SCAN single point with band energies (16 atoms, 175 k-points, bands at 92 k-points): 14 s on 16 vCPUs (AMD EPYC).", "The learned potential PET-MAD, relaxations of the shaken end members, with the choice of their supercell (64 atoms): 30 s on 4 vCPUs (AMD EPYC).", "icet and the learned potential PET-MAD, search for a special quasirandom structure, and its relaxation to start DFT from (64 atoms): 40 s on 4 vCPUs (AMD EPYC).", "Together these used 4.2 vCPU-hours.", "Its runs, timed or not, include those on its pure end members."]}}